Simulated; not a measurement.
{"formula": "Ag3Bi7S12", "space_group": "C2/m", "property": "orbital make-up of the electronic states", "method": {"name": "r²SCAN, with Löwdin's projections of the states", "program": "our DFT code", "known_error": "In our tests on 61 crystals, our DFT code and VASP agreed within 0.05 eV on a centre and 1 point on a share nine times in ten, but another choice of orbitals often changes a share by 10 to 60% of itself, and typically moves a centre by 0.1 eV, or by 0.3 for an early metal's d and 0.7 for a metal's p."}, "notes": ["Our DFT code projects the states on free atoms' orbitals, made orthogonal by Löwdin's method, and our own script averages over energy, so counts and shares are approximate.", "A shell's centre is the mean energy of the middle 80% of its filled states, over all its element's atoms, and its marks are the means around their 10% and 90% points. Its count includes its share of the bonds, so a formally empty shell has one too.", "Energies are from the valence-band top, and states are counted down to −12 eV, or −17 for Bi 6s, Bi 6p and S 3p. A shell may have gaps between its marks, so its centre is a mean and needn't be a level. Weight in a distant band can pull a mark far out, and the centre too.", "The shares of the highest filled and the lowest empty state are means over any states that are degenerate with them. Those within 0.3 eV can differ, since a flatter band nearby can outweigh that state.", "The rest of the states lies in shells that aren't named, such as most elements' outer s, or in no orbital, as between the atoms. Most metals' empty p shells aren't projected on, so their neighbours' counts and shares take in part of that weight.", "These states are calculated without spin–orbit coupling, which would split Bi 6p, and could mix or swap the make-up of the band edges.", "The remaining notes are on the crystal's structure and ground state.", "The ground state's two gaps alone don't show whether spin–orbit coupling has inverted the bands.", "r²SCAN puts Cu's and Ag's filled d levels too high, so such a compound's gap is typically 0.6 to 1.1 eV too narrow, and can close.", "With spin–orbit coupling a gap in r²SCAN is usually too narrow, unless the bands are inverted, so it needn't be nearer the real one than the gap without."], "values": {"filled_shells": {"Ag 4d": {"electrons_per_atom": 9.8, "centre_eV": -3.21, "lower_mark_eV": -4.4, "upper_mark_eV": -1.6}, "Bi 6s": {"electrons_per_atom": 2.0, "centre_eV": -10.57, "lower_mark_eV": -14.1, "upper_mark_eV": -3.8}, "Bi 6p": {"electrons_per_atom": 2.2, "centre_eV": null, "lower_mark_eV": null, "upper_mark_eV": -2.0}, "S 3p": {"electrons_per_atom": 4.7, "centre_eV": -2.93, "lower_mark_eV": -5.5, "upper_mark_eV": -1.0}}, "shares_within_0.3_eV_of_the_valence_band_top_percent": {"S 3p": 67, "Ag 4d": 21, "Bi 6s": 5, "Bi 6p": 4, "the rest": 4}, "shares_within_0.3_eV_of_the_conduction_band_bottom_percent": {"Bi 6p": 65, "S 3p": 14, "Ag 4d": 1, "Bi 6s": 1, "the rest": 19}, "shares_of_the_highest_filled_state_percent": {"S 3p": 67, "Ag 4d": 21, "Bi 6s": 6, "Bi 6p": 3, "the rest": 3}, "shares_of_the_lowest_empty_state_percent": {"Bi 6p": 69, "S 3p": 8, "Ag 4d": 2, "Bi 6s": 1, "the rest": 19}}, "structure": {"cell": {"a": 13.394, "b": 4.044, "c": 20.38, "beta": 101.67}, "sites": [["Ag", "2a", 0, 0, 0], ["Ag", "4i", 0.2966, 0, 0.5849], ["Bi", "2c", 0, 0, 0.5], ["Bi", "4i", 0.0792, 0, 0.2335], ["Bi", "4i", 0.2408, 0, 0.9117], ["Bi", "4i", 0.3822, 0, 0.3279], ["S", "4i", 0.0241, 0, 0.3672], ["S", "4i", 0.1241, 0, 0.1123], ["S", "4i", 0.2736, 0, 0.7071], ["S", "4i", 0.3496, 0, 0.4689], ["S", "4i", 0.3615, 0, 0.0287], ["S", "4i", 0.4341, 0, 0.2051]], "relaxed_in": "r²SCAN", "starting_structure": "a calculated one from the Materials Project"}, "ground_state": {"method": "r²SCAN", "program": "our DFT code", "energy_above_hull_meV_per_atom": 4, "magnetic_order": "none"}, "notes_on_the_results": {"notes": ["Part of Bi 6p lies far down, among the s bands, which pull its lower mark down to −12.6 eV, and can pull its centre too, which comes out at −4.76 eV, so neither is given as a value."]}, "run_times": {"this_property": ["Our DFT code, r²SCAN single point with density of states (22 atoms, 8×8×8 k-mesh, 15×15×15 k-mesh for the density of states): 7.2 min on 16 vCPUs (AMD EPYC)."]}}